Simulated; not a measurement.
{"subject": "InSb with Sn on 3.12% of the In sites (4.5×10²⁰ cm⁻³)", "series": ["Dopants on 3.12% of the In sites of InSb (4.5×10²⁰ cm⁻³)", "Sn on In in InSb"], "host": {"name": "InSb", "space_group": "F-43m", "conventional_vectors_ang": {"a": [6.521, 0.0, 0.0], "b": [0.0, 6.521, 0.0], "c": [0.0, 0.0, 6.521]}, "about": "Its lattice was relaxed beforehand in our DFT code, with r²SCAN+rVV10.", "conduction_edge_at": "Γ", "valence_edge_at": "Γ"}, "cell": {"about": "One neutral dopant in a periodic cell with the undoped lattice, so the dopants form an ordered array, all of them substitutional, with no pairs, clusters or compensating defects. It doesn't show whether so much can be dissolved, or how much of it would be active in a real sample. In particular, one neutral dopant can't form a negative DX centre by taking another's electron.", "formula": "In31Sb32Sn", "nearest_dopants_apart_ang": 13.0, "vectors_ang": [[13.041, 0.0, 0.0], [0.0, 13.041, 0.0], [0.0, 0.0, 13.041]]}, "structure": {"method": "r²SCAN in VASP 6.6.1 (our patched build), on a k-mesh of 3×3×3, through Γ, with our own optimiser. PBEsol first relaxed 6 starts with no symmetry in a cell of 64 atoms: the dopant on its site, with its neighbours moved out or in, with a bond broken in either of two ways, and shaken. r²SCAN then relaxed the lowest few there, each with the symmetry that it nearly had, and the best once more with no symmetry and a bond stretched. A form with less symmetry is taken only if it's lower by about 0.03 eV. In r²SCAN, a dopant whose valence differs from the replaced atom's began with a moment, and unless one is given lost it, or was lower without it. A hybrid's own relaxation, which wasn't run, might trap a carrier that this leaves free.", "site": "In site, beside 4 Sb", "point_group": "-43m", "keeps_the_site's_symmetry": true, "dopant's_move_ang": 0.0, "bonds_ang": ["Sb 2.853", "Sb 2.853", "Sb 2.853", "Sb 2.853"], "the_replaced_atom's_bonds_ang": ["Sb 2.824", "Sb 2.824", "Sb 2.824", "Sb 2.824"], "atoms_near_the_dopant_ang": ["Sn 0.000 0.000 0.000", "Sb -1.647 1.647 -1.647", "Sb -1.647 -1.647 1.647", "Sb 1.647 1.647 1.647", "Sb 1.647 -1.647 -1.647"]}, "lattice_strain": {"method": "r²SCAN in VASP 6.6.1 (our patched build): the doped cell's stress, less the undoped cell's and corrected for the plane waves' cutoff and the forces left on its atoms, over the host's stiffness. This is the strain that would free the cell, to first order, averaged over the dopant's orientations. It includes the free carriers' own effect. The bands below are at the undoped lattice, and the gap's further change is the undoped host's under this strain, in r²SCAN.", "known_error": "Against measured lattices, for 17 dopants in Si, Ge, diamond, GaAs, GaSb and two oxides, the median error in the strain over the dopants' density was 0.25 Å³, or 9%, with every sign right, which passed our check. In those oxides, Nb's in SrTiO₃ was 1% too large, and Sn's in In₂O₃ 37% too small. It has no layered host. ", "mean_linear_strain_percent": 0.167, "linear_strain_over_the_dopants'_density_ang3": 3.7, "gap's_further_change_eV": -0.03}, "bands": {"method": "Each method is a self-consistent run in VASP 6.6.1 (our patched build) on the structure above, with a Gaussian smearing of 0.08 eV and no spin–orbit coupling. Our own script unfolds its orbitals by projecting them on the host's Bloch states. A doped cell's band edge is where most of the weight of the host's edge state has gone, so the dopant's own states may lie in the gap beyond it. Where the dopant splits degenerate states, an edge or valley is the mean of those that fold onto one k-point of the cell. Changes are from the same cell with no dopant, and an edge's own shift is against the mean potential at the cores of the host's atoms beyond the dopant's neighbours. A share on an atom is that of the weight within all the atoms' spheres. Carriers count as free where over half of their orbital (or 35%, if that gives a whole number of them) lies on the host's few states nearest the edge, or nearly all on its nearest dozen, and the edge itself holds some. Two filled orbitals that share one such state evenly count as one. The plane waves reach 330 eV, with the PAW files In_d_GW, Sb_GW and Sn_d. The undoped host's Fermi surface for that many carriers comes from fine k-meshes of its primitive cell, in the same method, at 0 K, and gives the rigid bands' values. The unfolded band's shift and slope at 2 pairs of k-points then give the values with the dopant, and those with the same carriers in a uniform background in its place. Those points lie away from the array's Bragg planes, on HSE06's surface for the nearest of 0.5, 1, 2 or 3 carriers in the cell. An ordered array also slows an orbital just by mixing in the host's states that it folds nearby, as a random alloy wouldn't. So the slope is divided by that which the same mixture of up to 14 of the nearest would have in the rigid bands. The Fermi level and the edges keep the array's repulsion between those states, except among nearly level ones, whose mean is taken. The optical mass is ne²/ε₀ωp², with ωp unscreened, so a measured plasma edge lies lower by about √ε∞. It has no enhancement by phonons. None of these functionals has the carriers' dynamical screening, which narrows a real doped crystal's gap, and only the hybrid has part of their exchange. The absorption edge is the lowest vertical transition that the carriers don't block, whether or not it's allowed, with no excitons or band tails. The band that holds no carriers is taken to shift as its edge does. The array folds host states near the conduction edge onto each other, and the dopant's self-consistent potential mixes them. The scattering potential is the root-mean-square matrix element between those that first become nearly level, about 0.74 eV from the edge and 0.83 Å⁻¹ apart, times the cell's volume. Where a second band is nearly level at the same wavevector, the mean includes the element with it too, which may be zero by symmetry. In the Born approximation the rate of scattering between them goes as its square. It isn't a mobility, and says nothing of scattering between other states. It's left out where the dopant mixes them strongly with further levels.", "known_error": "The masses missed our check against measured plasma energies: for 10 pairs of host and dopant, HSE06's median error was 32%, and the meta-GGAs' 19 to 34%. In HSE06, Mo in In₂O₃ got no mass, and counts as a miss. P in Ge was within 1%, Sn in In₂O₃ about 10% too light, C in GaAs 45% too heavy, and Nb in SrTiO₃ 65% too light. Two labs' masses for Al in ZnO themselves differ by a factor of 1.8. The rise of the absorption edge, or of the Fermi level over the valence edge, missed our check: for 10 donors in oxides and GaN, HSE06's was always above the measured one, by a median of 0.24 eV, or 82%, and the meta-GGAs' by 0.23 to 0.29 eV. It had the right order in 39 of the 41 pairs of one lab's samples that differ by over 0.05 eV. The gap's narrowing by carriers missed our check: for Si in β-Ga₂O₃ and Zn in GaAs, HSE06 gave only about 12% of that inferred from measurements, and the meta-GGAs about 5%. In our tests on F in ZnO and Al in Si, a cutoff of 620 eV with finer grids moved the meta-GGAs' change of gap, Fermi level and mass by at most 1%. For Al in 54 atoms of Si, a finer k-mesh moved HSE06's by 3%, 1% and under 1%. The array's shape matters. For 147 dopants in two shapes of cell, scaled to one concentration, r²SCAN's change of gap differed by a median of 0.012 eV (28% of it), and for one in ten by over 0.04 eV, or more than its own size. Between two shapes of cell, for 120 donors and acceptors in r²SCAN, the dopant's effect on the Fermi level differed by a median of 0.006 eV (2% of its depth), and for one in ten by over 0.04 eV (9%). Its effect on the mass differed by under 4% of the mass for nine in ten. ", "HSE06, a screened hybrid": {"k_mesh": "2×2×2, shifted off Γ", "spin": "It was run without spin.", "outcome": "Each dopant gives 1 free electron to the host's conduction band, or 4.5×10²⁰ cm⁻³.", "undoped_gap_eV": 0.317, "gap_change_eV": -0.083, "conduction_edge": {"shift_eV": -0.121, "weight_kept_percent": 93, "on_the_dopant_percent": 3.5}, "valence_edge": {"shift_eV": -0.037, "weight_kept_percent": 100, "on_the_dopant_percent": 0.5}, "free_electrons": {"with_the_dopant": {"fermi_level_above_the_conduction_edge_eV": 1.007, "fermi_level_above_the_valence_edge_eV": 1.241, "absorption_edge's_rise_eV": 0.977, "optical_mass_in_electron_masses": 0.163, "unscreened_plasma_energy_eV": 1.95}, "undoped_in_a_uniform_background": {"gap_change_eV": -0.012, "fermi_level_above_the_conduction_edge_eV": 0.973, "absorption_edge's_rise_eV": 1.014, "optical_mass_in_electron_masses": 0.175, "unscreened_plasma_energy_eV": 1.89}, "undoped_with_rigid_bands": {"fermi_level_above_the_conduction_edge_eV": 0.979, "absorption_edge's_rise_eV": 1.031, "optical_mass_in_electron_masses": 0.176, "unscreened_plasma_energy_eV": 1.88, "states_at_the_fermi_level_per_eV_cm3": 2.5e+21}}, "band_at_the_fermi_surface": {"weight_kept_percent": 95, "on_the_dopant_percent": 8.5, "mostly_in_its_shell": "s", "on_the_replaced_atom_when_undoped_percent": 1.7}, "scattering_potential_for_electrons_eV_ang3": 200.0, "notes": ["The dopant's effect on the Fermi level's depth is uncertain, as another method's note shows."]}, "r²SCAN, a meta-GGA": {"k_mesh": "6×6×6, shifted off Γ", "spin": "It was run without spin.", "outcome": "Each dopant gives 1 free electron to the host's conduction band, or 4.5×10²⁰ cm⁻³.", "gap_change_eV": -0.067, "conduction_edge": {"shift_eV": -0.103, "weight_kept_percent": 94, "on_the_dopant_percent": 3.0}, "valence_edge": {"shift_eV": -0.036, "weight_kept_percent": 100, "on_the_dopant_percent": 0.5}, "free_electrons": {"with_the_dopant": {"fermi_level_above_the_conduction_edge_eV": 0.967, "fermi_level_above_the_valence_edge_eV": 1.006, "absorption_edge's_rise_eV": 0.946, "optical_mass_in_electron_masses": 0.177, "unscreened_plasma_energy_eV": 1.87}, "undoped_in_a_uniform_background": {"gap_change_eV": -0.002, "fermi_level_above_the_conduction_edge_eV": 0.938, "absorption_edge's_rise_eV": 0.982, "optical_mass_in_electron_masses": 0.179, "unscreened_plasma_energy_eV": 1.87}, "undoped_with_rigid_bands": {"fermi_level_above_the_conduction_edge_eV": 0.942, "absorption_edge's_rise_eV": 0.988, "optical_mass_in_electron_masses": 0.179, "unscreened_plasma_energy_eV": 1.86, "states_at_the_fermi_level_per_eV_cm3": 2.6e+21}, "rigid_bands'_change_with_spin_orbit_coupling": {"fermi_level's_depth_eV": -0.122, "optical_mass_percent": -1}}, "band_at_the_fermi_surface": {"slope_over_the_undoped_band's": 1.01, "with_only_the_seven_nearest_put_down_to_the_array": 0.99, "with_the_array's_own_slowing": 0.95, "weight_kept_percent": 95, "on_the_dopant_percent": 7.7, "mostly_in_its_shell": "s", "on_the_replaced_atom_when_undoped_percent": 1.7}, "scattering_potential_for_electrons_eV_ang3": 170.0, "notes": ["The dopant's effect on the Fermi level's depth is uncertain. Against the uniform background it's +0.03 eV by the sampled k-points, but -0.02 eV by the two cells' own k-meshes, of a depth of 0.97 eV."]}, "TASK, a meta-GGA made for band gaps": {"k_mesh": "6×6×6, shifted off Γ", "spin": "It was run without spin.", "outcome": "Each dopant gives 1 free electron to the host's conduction band, or 4.5×10²⁰ cm⁻³.", "gap_change_eV": -0.087, "conduction_edge": {"shift_eV": -0.122, "weight_kept_percent": 93, "on_the_dopant_percent": 3.7}, "valence_edge": {"shift_eV": -0.035, "weight_kept_percent": 100, "on_the_dopant_percent": 0.5}, "free_electrons": {"with_the_dopant": {"fermi_level_above_the_conduction_edge_eV": 1.019, "fermi_level_above_the_valence_edge_eV": 1.335, "absorption_edge's_rise_eV": 0.998, "optical_mass_in_electron_masses": 0.178, "unscreened_plasma_energy_eV": 1.87}, "undoped_in_a_uniform_background": {"gap_change_eV": -0.009, "fermi_level_above_the_conduction_edge_eV": 0.991, "absorption_edge's_rise_eV": 1.047, "optical_mass_in_electron_masses": 0.19, "unscreened_plasma_energy_eV": 1.81}, "undoped_with_rigid_bands": {"fermi_level_above_the_conduction_edge_eV": 0.994, "absorption_edge's_rise_eV": 1.06, "optical_mass_in_electron_masses": 0.191, "unscreened_plasma_energy_eV": 1.8, "states_at_the_fermi_level_per_eV_cm3": 2.8e+21}}, "band_at_the_fermi_surface": {"weight_kept_percent": 92, "on_the_dopant_percent": 8.1, "mostly_in_its_shell": "s", "on_the_replaced_atom_when_undoped_percent": 1.5}, "scattering_potential_for_electrons_eV_ang3": 220.0, "notes": ["The dopant's effect on the Fermi level's depth is uncertain. Against the uniform background it's +0.03 eV by the sampled k-points, but -0.03 eV by the two cells' own k-meshes, of a depth of 1.02 eV."]}, "LAK, a meta-GGA made for gaps and bonding": {"k_mesh": "6×6×6, shifted off Γ", "spin": "It was run without spin.", "outcome": "Each dopant gives 1 free electron to the host's conduction band, or 4.5×10²⁰ cm⁻³.", "gap_change_eV": -0.078, "conduction_edge": {"shift_eV": -0.112, "weight_kept_percent": 92, "on_the_dopant_percent": 3.7}, "valence_edge": {"shift_eV": -0.035, "weight_kept_percent": 100, "on_the_dopant_percent": 0.5}, "free_electrons": {"with_the_dopant": {"fermi_level_above_the_conduction_edge_eV": 0.896, "fermi_level_above_the_valence_edge_eV": 1.164, "absorption_edge's_rise_eV": 0.865, "optical_mass_in_electron_masses": 0.172, "unscreened_plasma_energy_eV": 1.9}, "undoped_in_a_uniform_background": {"gap_change_eV": -0.005, "fermi_level_above_the_conduction_edge_eV": 0.859, "absorption_edge's_rise_eV": 0.9, "optical_mass_in_electron_masses": 0.184, "unscreened_plasma_energy_eV": 1.84}, "undoped_with_rigid_bands": {"fermi_level_above_the_conduction_edge_eV": 0.861, "absorption_edge's_rise_eV": 0.907, "optical_mass_in_electron_masses": 0.184, "unscreened_plasma_energy_eV": 1.84, "states_at_the_fermi_level_per_eV_cm3": 2.7e+21}}, "band_at_the_fermi_surface": {"slope_over_the_undoped_band's": 1.07, "at_each_pair_of_k_points": [1.08, 1.06], "weight_kept_percent": 95, "on_the_dopant_percent": 8.6, "mostly_in_its_shell": "s", "on_the_replaced_atom_when_undoped_percent": 1.6}, "scattering_potential_for_electrons_eV_ang3": 180.0, "notes": ["The dopant's effect on the Fermi level's depth is uncertain. Against the uniform background it's +0.04 eV by the sampled k-points, but -0.02 eV by the two cells' own k-meshes, of a depth of 0.90 eV."]}}, "run_times": ["PBEsol relaxation of a doped cell in VASP, 6 runs (64 atoms): 310 to 1,178 s each on 8 vCPUs (Intel Xeon).", "r²SCAN relaxation of a doped cell in VASP, 2 runs (64 atoms): 446 to 3,693 s each on 32 vCPUs (AMD EPYC, Intel Xeon).", "r²SCAN bands of the doped cell in VASP (64 atoms): 892 s on 32 vCPUs (Intel Xeon).", "r²SCAN stress of the doped cell in VASP (64 atoms): 1,215 s on 32 vCPUs (Intel Xeon).", "r²SCAN stress of the undoped cell in VASP (64 atoms): 1,483 s on 32 vCPUs (AMD EPYC).", "r²SCAN bands of the undoped cell in VASP (64 atoms): 1,337 s on 32 vCPUs (AMD EPYC).", "r²SCAN bands of the undoped cell with carriers in a uniform background in VASP (64 atoms): 1,053 s on 32 vCPUs (Intel Xeon).", "TASK bands of the doped cell in VASP (64 atoms): 1,046 s on 32 vCPUs (Intel Xeon).", "TASK bands of the undoped cell in VASP (64 atoms): 1,021 s on 32 vCPUs (Intel Xeon).", "TASK bands of the undoped cell with carriers in a uniform background in VASP (64 atoms): 1,226 s on 32 vCPUs (AMD EPYC).", "LAK bands of the doped cell in VASP (64 atoms): 1,359 s on 32 vCPUs (AMD EPYC).", "LAK bands of the undoped cell in VASP (64 atoms): 1,173 s on 32 vCPUs (AMD EPYC).", "LAK bands of the undoped cell with carriers in a uniform background in VASP (64 atoms): 1,298 s on 32 vCPUs (AMD EPYC).", "HSE06 bands of the doped cell in VASP (64 atoms): 4,573 s on 32 vCPUs (Intel Xeon).", "HSE06 bands of the undoped cell in VASP (64 atoms): 4,522 s on 32 vCPUs (Intel Xeon).", "HSE06 bands of the undoped cell with carriers in a uniform background in VASP (64 atoms): 6,129 s on 32 vCPUs (Intel Xeon)."]}